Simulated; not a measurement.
{"material": "amorphous Si₀.₇B₀.₃O₁.₃₅N₀.₃₄ on GaAs", "family": "amorphous insulators on silicon, germanium and other cubic channels", "design": {"channel": "GaAs", "host": "Si", "guest": "B", "share": 0.3, "nitrogen": 0.2}, "what": "one cell of amorphous Si₀.₇B₀.₃O₁.₃₅N₀.₃₄", "formula": "B14N16O63Si33", "method": "Quenched from the melt with the learned potential PET-MAD, which also gave the vibrations, and relaxed with its cell in r²SCAN (our DFT code). The gap with vibrations is from one snapshot, so its difference from the gap at rest is noisy. A gap is at Γ. It passes over one filled level for every 20 anions, and up to as many empty ones that are spread over fewer than ten atoms. The optical permittivity is from r²SCAN in VASP.", "check_against_measurements": {"summary": "This method failed its check, against internal photoemission from one group on 12 channels and photoemission from seven groups on silicon. Between channels, a change in the insulator's conduction edge over the channel's valence edge was 0.68 eV off (root mean square), where 0.5 was allowed and predicting no change gives 0.70. A change of insulator was 0.69 eV off for electrons, against 0.64, and 0.87 for holes, against 0.92. Without silica, both were about twice as far off as predicting no change. Against internal photoemission, the conduction edges of insulators other than silica lay 0.5 eV too low on silicon, on average, and 0.5 eV too high on germanium. Barriers for holes were 0.7 eV too high on average, and Al₂O₃'s and HfO₂'s on silicon 0.9 to 2.3 eV too high. Nine of the alloy channels weren't compared, SiGe among them. The channel's gap, which the barrier for electrons subtracts, is unchecked, as are the density, the permittivity and the bonds.", "properties": {}}, "caveats": ["By our own rule, a cell is partly crystallised if its cations' strongest Bragg peak is over half a perfect crystal's. Glassy ones have 0.15 to 0.4 of it, and some lie between.", "The hybrid's gaps of these glasses can miss those of real films by about 2 eV either way. Silica's is 9.9 eV against a measured 8.9 (Afanas'ev and Stesmans, 2000)."], "quench_ps": 13.8, "partly_crystallised": false, "density_g_cm3": 2.323, "optical_permittivity_zz": 2.459, "gap_ev": {"r2scan": 5.14, "hse06": 6.158, "dielectric_dependent_pbe0": 8.382, "dielectric_dependent_pbe0_with_vibrations": 7.901}, "cations": {"B": {"anions_around": 2.857, "median_bond_angstrom": 1.376}, "Si": {"anions_around": 3.97, "median_bond_angstrom": 1.628}}, "largest_force_left_ev_angstrom": 0.043, "structure_from_learned_potential": {"lattice_angstrom": [[11.88, 0.0, 0.0], [0.0, 11.88, 0.0], [0.0, 0.0, 11.88]], "sites_fractional": [["O", 0.9564, 0.5687, 0.1818], ["O", 0.0201, 0.2858, 0.3149], ["N", 0.7815, 0.322, 0.9936], ["O", 0.6501, 0.9903, 0.7404], ["O", 0.5113, 0.669, 0.0388], ["O", 0.2469, 0.7385, 0.4672], ["O", 0.8941, 0.7854, 0.6124], ["Si", 0.0295, 0.0161, 0.4273], ["N", 0.6608, 0.6502, 0.9203], ["O", 0.3281, 0.0834, 0.014], ["O", 0.6906, 0.4483, 0.1855], ["N", 0.4788, 0.9609, 0.1311], ["N", 0.2855, 0.8608, 0.2712], ["N", 0.1099, 0.8998, 0.3854], ["Si", 0.3282, 0.7479, 0.3525], ["O", 0.4324, 0.1417, 0.5337], ["Si", 0.1523, 0.8262, 0.4963], ["Si", 0.9381, 0.1878, 0.2635], ["O", 0.9337, 0.9689, 0.5121], ["Si", 0.9963, 0.5783, 0.049], ["O", 0.2363, 0.3408, 0.299], ["Si", 0.381, 0.9705, 0.2426], ["Si", 0.3971, 0.8331, 0.7946], ["B", 0.0038, 0.5377, 0.4108], ["Si", 0.673, 0.3558, 0.0871], ["Si", 0.7953, 0.7162, 0.676], ["Si", 0.5204, 0.1877, 0.8315], ["O", 0.9114, 0.913, 0.0515], ["O", 0.9059, 0.4838, 0.4414], ["B", 0.8012, 0.5188, 0.4049], ["B", 0.2631, 0.4498, 0.6871], ["Si", 0.5355, 0.8835, 0.4015], ["O", 0.848, 0.2084, 0.6848], ["O", 0.307, 0.083, 0.2333], ["Si", 0.8491, 0.4039, 0.8982], ["Si", 0.4554, 0.4515, 0.5433], ["B", 0.0292, 0.0078, 0.8254], ["O", 0.1736, 0.4661, 0.7343], ["O", 0.5128, 0.3358, 0.5079], ["O", 0.2702, 0.8212, 0.7466], ["Si", 0.125, 0.3489, 0.3757], ["O", 0.7533, 0.4725, 0.8246], ["B", 0.1627, 0.8811, 0.2711], ["N", 0.0109, 0.0853, 0.9086], ["Si", 0.0384, 0.1593, 0.0203], ["O", 0.8503, 0.6782, 0.7937], ["B", 0.1709, 0.8764, 0.7326], ["N", 0.7859, 0.6042, 0.321], ["O", 0.1006, 0.8775, 0.1759], ["N", 0.4608, 0.7594, 0.4032], ["Si", 0.9109, 0.657, 0.2743], ["Si", 0.7969, 0.194, 0.0577], ["O", 0.9099, 0.783, 0.2261], ["B", 0.3765, 0.153, 0.6355], ["B", 0.1019, 0.3912, 0.0042], ["O", 0.689, 0.8918, 0.0718], ["O", 0.1066, 0.0956, 0.5056], ["O", 0.9884, 0.0697, 0.3123], ["O", 0.5287, 0.0943, 0.9319], ["Si", 0.7169, 0.2439, 0.6729], ["O", 0.5533, 0.5267, 0.6006], ["O", 0.7004, 0.6621, 0.1243], ["Si", 0.9862, 0.8229, 0.119], ["Si", 0.7912, 0.9471, 0.9976], ["O", 0.4644, 0.3052, 0.8738], ["O", 0.3208, 0.6325, 0.2813], ["O", 0.8122, 0.194, 0.3206], ["O", 0.3583, 0.4288, 0.6367], ["Si", 0.6863, 0.1614, 0.2733], ["B", 0.3141, 0.3506, 0.2154], ["O", 0.7074, 0.4693, 0.4485], ["O", 0.7152, 0.3759, 0.6414], ["O", 0.2621, 0.1696, 0.6423], ["O", 0.9495, 0.9754, 0.7394], ["O", 0.5994, 0.9211, 0.5148], ["Si", 0.2692, 0.1472, 0.1184], ["O", 0.998, 0.6508, 0.3828], ["O", 0.6548, 0.176, 0.5712], ["B", 0.6291, 0.6672, 0.0356], ["O", 0.5634, 0.3995, 0.0203], ["Si", 0.4411, 0.0096, 0.9953], ["N", 0.107, 0.8594, 0.6235], ["O", 0.4452, 0.7087, 0.8209], ["Si", 0.5162, 0.6294, 0.9037], ["O", 0.1551, 0.3036, 0.5002], ["O", 0.4639, 0.8809, 0.6843], ["O", 0.1318, 0.9453, 0.8129], ["Si", 0.6148, 0.9245, 0.1807], ["O", 0.678, 0.0268, 0.2474], ["Si", 0.1401, 0.2004, 0.5871], ["O", 0.4369, 0.1426, 0.7332], ["N", 0.5466, 0.6069, 0.2803], ["Si", 0.9634, 0.9014, 0.6277], ["N", 0.6815, 0.2246, 0.1455], ["O", 0.3983, 0.4303, 0.2208], ["Si", 0.6783, 0.5764, 0.2289], ["O", 0.047, 0.2295, 0.682], ["O", 0.4011, 0.5063, 0.4334], ["N", 0.1088, 0.4965, 0.0303], ["O", 0.9343, 0.3352, 0.8153], ["N", 0.8881, 0.5329, 0.9632], ["O", 0.0168, 0.7169, 0.0384], ["O", 0.7581, 0.6039, 0.6091], ["O", 0.0901, 0.2861, 0.9817], ["Si", 0.5934, 0.9002, 0.6491], ["B", 0.9438, 0.2569, 0.7296], ["O", 0.587, 0.19, 0.363], ["Si", 0.5476, 0.2061, 0.4925], ["B", 0.5416, 0.7228, 0.3149], ["O", 0.1006, 0.4818, 0.396], ["B", 0.7132, 0.8999, 0.7813], ["O", 0.4733, 0.5029, 0.8773], ["N", 0.9274, 0.1828, 0.1189], ["N", 0.6069, 0.8242, 0.2867], ["Si", 0.6847, 0.4922, 0.582], ["O", 0.3131, 0.2768, 0.1268], ["O", 0.137, 0.1263, 0.1108], ["O", 0.4574, 0.9848, 0.3561], ["N", 0.6889, 0.8067, 0.7029], ["Si", 0.4187, 0.5379, 0.3016], ["B", 0.5017, 0.401, 0.9238], ["O", 0.7717, 0.0801, 0.9886], ["O", 0.6445, 0.2213, 0.7862], ["Si", 0.787, 0.595, 0.88], ["O", 0.4136, 0.9085, 0.9066], ["O", 0.7764, 0.8927, 0.8741]]}, "structure_after_r2scan": {"lattice_angstrom": [[11.708, -0.234, -0.02], [-0.234, 12.023, -0.294], [-0.02, -0.294, 11.742]], "sites_fractional": [["O", 0.9699, 0.5736, 0.1787], ["O", 0.0239, 0.2804, 0.327], ["N", 0.7799, 0.3178, 0.9939], ["O", 0.6494, 0.9791, 0.7512], ["O", 0.5089, 0.6686, 0.0439], ["O", 0.2458, 0.7418, 0.4653], ["O", 0.9008, 0.782, 0.6178], ["Si", 0.0253, 0.0128, 0.423], ["N", 0.6547, 0.6439, 0.9186], ["O", 0.3224, 0.065, 0.0179], ["O", 0.6909, 0.4503, 0.1849], ["N", 0.4817, 0.9605, 0.1319], ["N", 0.2896, 0.8525, 0.271], ["N", 0.1136, 0.9027, 0.3836], ["Si", 0.3293, 0.7443, 0.3519], ["O", 0.4186, 0.1336, 0.5295], ["Si", 0.1527, 0.8292, 0.4938], ["Si", 0.9345, 0.1862, 0.2715], ["O", 0.9317, 0.9595, 0.5084], ["Si", 0.9986, 0.5837, 0.0425], ["O", 0.2423, 0.3368, 0.3002], ["Si", 0.3835, 0.9646, 0.2443], ["Si", 0.3939, 0.819, 0.7955], ["B", 0.0141, 0.539, 0.4112], ["Si", 0.6697, 0.3524, 0.0873], ["Si", 0.8002, 0.7116, 0.6784], ["Si", 0.5147, 0.182, 0.8304], ["O", 0.9144, 0.916, 0.0597], ["O", 0.9113, 0.4867, 0.4365], ["B", 0.8062, 0.5199, 0.4006], ["B", 0.2482, 0.5119, 0.6427], ["Si", 0.5387, 0.8866, 0.4037], ["O", 0.8435, 0.209, 0.6808], ["O", 0.3033, 0.0701, 0.2393], ["Si", 0.8429, 0.4026, 0.8996], ["Si", 0.451, 0.4532, 0.5477], ["B", 0.0292, 0.013, 0.8285], ["O", 0.1596, 0.5615, 0.6493], ["O", 0.4917, 0.3293, 0.5231], ["O", 0.2627, 0.8177, 0.7545], ["Si", 0.1331, 0.3494, 0.3819], ["O", 0.7455, 0.4634, 0.8243], ["B", 0.1683, 0.8805, 0.2703], ["N", 0.0099, 0.0936, 0.9116], ["Si", 0.0392, 0.1661, 0.0289], ["O", 0.8488, 0.6737, 0.7981], ["B", 0.1683, 0.8776, 0.7379], ["N", 0.7948, 0.6062, 0.3213], ["O", 0.1092, 0.8836, 0.1713], ["N", 0.4641, 0.7613, 0.4027], ["Si", 0.9235, 0.6588, 0.2765], ["Si", 0.7948, 0.1946, 0.0597], ["O", 0.9216, 0.783, 0.2319], ["B", 0.3688, 0.1449, 0.636], ["B", 0.1038, 0.3998, 0.0042], ["O", 0.6908, 0.8889, 0.0712], ["O", 0.1005, 0.1023, 0.5008], ["O", 0.975, 0.0651, 0.3123], ["O", 0.5241, 0.0981, 0.9348], ["Si", 0.7118, 0.2431, 0.6677], ["O", 0.5594, 0.521, 0.6057], ["O", 0.7055, 0.6614, 0.1228], ["Si", 0.9896, 0.8263, 0.1198], ["Si", 0.7955, 0.9463, 0.0007], ["O", 0.4543, 0.2978, 0.8686], ["O", 0.3223, 0.6248, 0.2826], ["O", 0.8079, 0.202, 0.3282], ["O", 0.3438, 0.459, 0.6364], ["Si", 0.6807, 0.1676, 0.2755], ["B", 0.3246, 0.342, 0.2188], ["O", 0.7088, 0.4673, 0.4399], ["O", 0.7177, 0.3707, 0.6303], ["O", 0.2569, 0.171, 0.6493], ["O", 0.9509, 0.9843, 0.7364], ["O", 0.6029, 0.9225, 0.5217], ["Si", 0.2715, 0.1347, 0.1256], ["O", 0.0135, 0.6511, 0.3849], ["O", 0.643, 0.1733, 0.5654], ["B", 0.6284, 0.6654, 0.0366], ["O", 0.5611, 0.3923, 0.0183], ["Si", 0.4428, 0.0051, 0.9966], ["N", 0.1107, 0.869, 0.623], ["O", 0.4321, 0.6952, 0.8251], ["Si", 0.5066, 0.6225, 0.9071], ["O", 0.1663, 0.3091, 0.5068], ["O", 0.4634, 0.8565, 0.6825], ["O", 0.1274, 0.9455, 0.8215], ["Si", 0.6175, 0.9253, 0.1817], ["O", 0.6794, 0.0331, 0.2495], ["Si", 0.1401, 0.2054, 0.5871], ["O", 0.433, 0.1249, 0.7302], ["N", 0.5521, 0.6106, 0.2795], ["Si", 0.9655, 0.903, 0.6263], ["N", 0.6775, 0.2261, 0.1472], ["O", 0.4053, 0.4278, 0.2186], ["Si", 0.6838, 0.5792, 0.2274], ["O", 0.0459, 0.2383, 0.6814], ["O", 0.4104, 0.5044, 0.4326], ["N", 0.1113, 0.5073, 0.0108], ["O", 0.9336, 0.3383, 0.8176], ["N", 0.882, 0.5332, 0.9642], ["O", 0.0141, 0.7208, 0.0332], ["O", 0.7678, 0.5969, 0.6072], ["O", 0.0948, 0.293, 0.998], ["Si", 0.5942, 0.8882, 0.6528], ["B", 0.941, 0.26, 0.7281], ["O", 0.5746, 0.1981, 0.3597], ["Si", 0.5329, 0.2047, 0.4914], ["B", 0.5466, 0.7264, 0.3134], ["O", 0.1098, 0.4813, 0.3982], ["B", 0.7169, 0.8929, 0.7844], ["O", 0.4626, 0.4941, 0.8845], ["N", 0.9252, 0.1876, 0.1257], ["N", 0.6117, 0.8292, 0.2864], ["Si", 0.6896, 0.4859, 0.577], ["O", 0.3312, 0.2594, 0.1354], ["O", 0.136, 0.1318, 0.1197], ["O", 0.4615, 0.984, 0.3603], ["N", 0.6925, 0.7999, 0.7006], ["Si", 0.424, 0.5383, 0.3017], ["B", 0.4938, 0.3938, 0.9237], ["O", 0.77, 0.0758, 0.9929], ["O", 0.6394, 0.2218, 0.7828], ["Si", 0.7817, 0.589, 0.879], ["O", 0.4237, 0.9005, 0.9055], ["O", 0.7862, 0.8884, 0.8745]]}, "run_times": ["r²SCAN and HSE06 on the channel's crystal in our DFT code (8 atoms): 46 s on 16 vCPUs (Intel Xeon).", "melt, quench and vibrations of the glass with PET-MAD, 6 runs (126 atoms): 1,902 to 2,313 s each on 4 vCPUs (AMD EPYC, Intel Xeon).", "r²SCAN relaxation of the glass in our DFT code, with no result: 1,329 s on 16 vCPUs (Intel Xeon).", "r²SCAN relaxation of the glass in our DFT code, 5 runs (126 atoms): 247 to 482 s each on 16 vCPUs (Intel Xeon).", "levels of the glass in our DFT code, once with HSE06 and twice with dielectric-dependent PBE0, 5 runs (126 atoms): 265 to 367 s each on 16 vCPUs (AMD EPYC, Intel Xeon).", "melt and quench of the insulator on the channel with PET-MAD, 10 runs (260 atoms): 509 to 1,192 s each on 16 vCPUs (AMD EPYC, Intel Xeon).", "r²SCAN relaxation of the stack in our DFT code, 10 runs (260 atoms): 270 to 664 s each on 16 vCPUs (Intel Xeon)."]}